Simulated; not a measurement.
{"formula": "Sr2(BO3)Br", "space_group": "P-3m1", "property": "refractive index and optical absorption", "method": {"name": "r²SCAN by independent particles, moved to HSE06's gap, without excitons, local fields, phonons or spin–orbit coupling", "program": "dft", "known_error": "In our tests on 54 crystals with direct gaps over 1.2 eV, it missed the refractive index measured below the gap by 3% on average, while Abbe numbers were about a quarter too high, and absorption near the edge was often only half the measured."}, "notes": ["The remaining notes are on the crystal's structure and ground state.", "The gap in r²SCAN is typically 20 to 30% too narrow, by our tests."], "values": {"refractive_index_at_long_wavelengths": 1.71, "electronic_permittivity": 2.93, "refractive_index_at_589_nm": 1.73, "refractive_index_at_589_nm_by_polarisation": {"across c": 1.74, "along c": 1.72}, "birefringence_at_long_wavelengths": 0.02, "birefringence_at_589_nm": 0.022, "abbe_number": 50, "onset_of_direct_absorption_at_1_per_μm_eV": 5.94, "onset_above_band_gap_eV": 1.22, "onset_of_direct_absorption_at_10_per_μm_eV": 6.85, "direct_absorption_at_589_nm_per_μm": 0, "efficiency_of_an_ideal_solar_cell_0.5_μm_thick_by_direct_absorption_percent": 0.0}, "structure": {"cell": {"a": 5.305, "c": 10.413}, "sites": [["Sr", "2d", "1/3", "2/3", 0.0713], ["Sr", "2d", "1/3", "2/3", 0.7048], ["B", "2c", 0, 0, 0.1318], ["O", "6i", 0.1503, 0.8497, 0.8693], ["Br", "2d", "1/3", "2/3", 0.3864]], "relaxed_in": "r²SCAN", "starting_structure": "a guess, made by putting other elements into another crystal's structure, and relaxing or resizing it with learned potentials"}, "ground_state": {"method": "r²SCAN", "program": "dft", "energy_above_hull_meV_per_atom": 0, "magnetic_order": "none"}, "notes_on_the_results": {"notes": ["Every transition is moved up by 0.93 eV, which makes the least direct gap 4.72 eV, as in HSE06. That is also its band gap.", "The transition across r²SCAN's least direct gap, at Γ, is forbidden or nearly so: its Kane energy 2|p|²/m is under 0.01 eV. The first transition at that point whose mean Kane energy is 1 eV or more lies 1.17 eV higher.", "Direct absorption that is under 1 per μm, but can still matter in a thick piece, begins at the least direct gap of 4.72 eV.", "Some polarisation reaches 1 per μm at 5.92 eV, and at 6.18 eV all of them do, a spread of 0.27 eV. By axis, it is first reached at 5.92 eV across c and 6.18 eV along c.", "Up to 12 eV, the mean ε₂, smoothed by 0.1 eV, has peaks of 0.46 at 6.8 eV, 4.8 at 8.6 eV, 4.8 at 9.4 eV and 5.1 at 10.4 eV.", "The onsets share the error of HSE06's gap. In our tests on crystals other than halides to which it gave 4 to 6 eV, HSE06 missed 14 measured band gaps by 0.4 eV on average, nearly always too narrow, and 28 edges of absorption by as much, either way."]}, "run_times": {"this_property": ["HSE06 single point with band energies (14 atoms, 36 k-points, bands at 1 k-point): 6 s on 16 vCPUs (AMD EPYC).", "r²SCAN single point with independent-particle optics (14 atoms, 81 k-points, 119 bands, k·p interpolation between the k-points): 28 s on 4 vCPUs (AMD EPYC).", "r²SCAN single point with independent-particle optics (14 atoms, 81 k-points, 1 k-point for the optics, 48 empty bands): 22 s on 4 vCPUs (Intel Xeon).", "Together these used 4.9 vCPU-minutes."]}}